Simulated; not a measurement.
{"step": "Si–Si + H₂ → Si–H + H–Si", "site": "one of the stack's own Si–Si bonds", "place": "1.6 Å into the Si₀.₇₅Ge₀.₂₅ from interface 1, strained Si₀.₇₅Ge₀.₂₅(001) under SiO₂", "stack": "SiO₂ on strained Si₀.₇₅Ge₀.₂₅(001)", "series": ["the reactions of one bond (at Si89–Si104, one of the stack's own Si–Si bonds) in a stack of SiO₂ on strained Si₀.₇₅Ge₀.₂₅(001), by the reagent"], "model": "The clean cell has 208 atoms and is 10.9 × 10.9 Å in the plane. It repeats 18 Å of Si₀.₇₅Ge₀.₂₅ and 12 Å of amorphous SiO₂, with no vacuum. In the plane the Si₀.₇₅Ge₀.₂₅ has r²SCAN's lattice constant of Si (a = 5.444 Å). The alloy is ordered, but its atoms that bond to the film's anions are all Si, and so are those that bear H. Its band edges are those of a 16-atom cell of another order, which in r²SCAN lay within 0.06 eV (about 10% of the gap) of the mean of six random 64-atom ones. The film is one small, fully bonded network of about 2.2 g/cm³, which stands in for the glass. The channel's atoms with one, two and three bonds to O number 2, 5 and 2 at interface 1, and 2, 5 and 0 at interface 2. The cell has the bonds of a model of SiO₂ on Si(001). That is one of 48 networks that were annealed by switching bonds under a model of springs, with six H atoms on chosen sorts of site. The learned potential PET-MAD relaxed the lowest, and r²SCAN chose among eight for a low energy, a clean gap, a small field in the channel and a usual density. The cell was aged until 47 anneals and pushes with PET-MAD proposed nothing that r²SCAN put 0.01 eV lower. r²SCAN then relaxed its atoms and its period. A real interface has many local structures, and this is only one. The disorder of so small a cell leaves a built-in field of about 0.5 V/nm in the film, in HSE06, which shifts its levels with depth. The alloy's order has two planes of pure Si and two of half Ge in turn, which a trend with depth will follow. The three planes beside interface 2 have no Ge.", "method": "Plane-wave PAW DFT in our DFT code, with waves that fade out about a cutoff of 510 eV and end at 561, the one k-point (¼, ¼, ¼) and 0.01 eV of Gaussian smearing. A model of springs sketched routes for this step, with its possible partners and the sides from which they meet. A learned potential followed those, and proposed 4 routes. The meta-GGA r²SCAN took a single point at each one's top, and relaxed the ends of each, with all atoms free in a fixed lattice. It ran a climbing-image nudged elastic band of five inner images on 1 of them. The screened hybrid HSE06 then relaxed that route's ends and band again. The values in the double range-separated hybrid HISS are single points on HSE06's structures. The values in r²SCAN+rVV10 and the GGA RPBE are single points on r²SCAN's structures. The periodic images of each stage's fitted dipole are removed by this study's own model of layered dielectrics. Every functional's start, top and end were solved with a search for lower electronic states. This is one step at one site of one model, and another mechanism can be lower. The energies have no vibrations, tunnelling or temperature.", "known_errors": "Against 10 measured activation energies of H₂'s reaction with dangling bonds and of the H's loss, with zero-point terms, HSE06 was 0.35 eV off on average (16% of their size). That missed our marks, but beat predicting no change between like cases. The others' mean misses were: HISS 0.36 eV (17%), r²SCAN 0.39 eV (18%). At the Si and Ge of a channel, its barriers counted from H₂ in the gas were on average 0.33 eV too low (21%), and its energies to free an H atom 0.48 eV too high (18%). Some of the measured barriers count from H₂ dissolved in the oxide, which could move that first error by 0.1 eV (6%) either way. Those are all in Si, SiGe, SiC or SiO₂, and no other material's, passivant's or step's energy was checked. In 162 cases drawn at random, a wider search from another seed found a top over 0.1 eV lower in r²SCAN for 11, by up to 1.05 eV (65% of its barrier). In 124 cases, VASP's r²SCAN barrier on the same structures differed by 0.01 eV on average (0.9%).", "notes": ["In r²SCAN another route's start, with the reactants placed otherwise, lies 0.84 eV under this one's, so the barrier from there is that much higher."], "conventions": "The reaction energy is the end's less the start's. Each is this route's own local minimum, with the reactants or the products side by side, and their lowest form can lie well under it. Atoms keep their numbers in the clean stack, but for added ones and the site's own H, which follow those, and z runs across the layers. Each near atom is given in one periodic image, so a bond may cross the cell's edge. An IAO charge is an atom's charge in our DFT code's intrinsic atomic orbitals.", "bonds_in_HSE06": {"broken": ["Si89–Si104", "H209–H210"], "formed": ["Si89–H209", "Si104–H210"]}, "barrier_eV": {"HSE06": 1.69, "HISS": 1.87, "r²SCAN": 1.54, "r²SCAN+rVV10": 1.53, "RPBE": 1.45}, "reverse_barrier_eV": {"HSE06": 1.67, "HISS": 1.92, "r²SCAN": 1.58, "r²SCAN+rVV10": 1.56, "RPBE": 1.37}, "reaction_energy_eV": {"HSE06": 0.02, "HISS": -0.05, "r²SCAN": -0.04, "r²SCAN+rVV10": -0.03, "RPBE": 0.08}, "eV over the neutral site alone and H₂ in the gas": {"start": {"HSE06": 0.8, "HISS": 0.81, "r²SCAN": 0.81, "r²SCAN+rVV10": 0.71, "RPBE": 1.07}, "top": {"HSE06": 2.49, "HISS": 2.68, "r²SCAN": 2.35, "r²SCAN+rVV10": 2.24, "RPBE": 2.52}, "end": {"HSE06": 0.82, "HISS": 0.75, "r²SCAN": 0.77, "r²SCAN+rVV10": 0.68, "RPBE": 1.15}}, "agreement_of_the_functionals": {"spread_of_the_barrier": "0.42 eV, or 25% of HSE06's barrier", "all_give_the_reaction_energy_one_sign": false}, "paths": {"HSE06": {"distance_along_it_angstrom": [0.0, 0.7, 1.63, 2.64, 3.66, 4.62, 5.64], "uncorrected_energy_eV": [0.0, 0.24, 1.69, 1.4, 0.95, 0.23, 0.02], "lengths_angstrom": {"Si89–Si104": [2.35, 2.39, 2.66, 2.98, 3.05, 3.03, 3.13], "Si89–H209": [2.51, 2.2, 1.67, 1.52, 1.48, 1.49, 1.5], "Si104–H210": [2.43, 2.19, 1.73, 1.58, 1.52, 1.49, 1.47], "H209–H210": [0.76, 0.76, 1.39, 1.9, 1.99, 2.07, 2.15]}}, "r²SCAN": {"distance_along_it_angstrom": [0.0, 0.77, 1.61, 2.91, 4.28, 5.57, 6.79], "uncorrected_energy_eV": [0.0, 0.12, 0.03, 1.54, 1.12, 0.3, -0.04], "lengths_angstrom": {"Si89–Si104": [2.36, 2.36, 2.37, 2.64, 3.03, 3.05, 3.14], "Si89–H209": [2.52, 2.47, 2.43, 1.69, 1.5, 1.49, 1.49], "Si104–H210": [2.44, 2.83, 2.37, 1.71, 1.55, 1.5, 1.47], "H209–H210": [0.75, 0.75, 0.75, 1.4, 1.94, 2.04, 2.14]}}}, "hydrogen's_vibrations_in_r²SCAN": {"moving_atoms_with_all_others_held": ["H209", "H210"], "harmonic_modes_per_cm": {"start": [386, 443, 567, 601, 694, 4109], "top": ["499i", 654, 995, 1059, 1257, 1722], "end": [627, 700, 817, 1134, 2063, 2256], "H₂ in the gas": [4437]}, "zero_point_energy_to_add_eV": {"barrier": {"H": -0.069, "D": -0.049}, "top_over_H₂_in_the_gas": {"H": 0.08, "D": 0.05}, "reverse_barrier": {"H": -0.118, "D": -0.084}, "reaction_energy": {"H": 0.049, "D": 0.035}}}, "rates": {"about": "Estimates as (kT/h) exp(−barrier/kT), with any zero-point term above, and with no entropy or tunnelling. They are for atoms that already lie as at that end, so the supply of a reactant isn't in them. A barrier under 0.15 eV has none, nor has a path with no top between its ends, or an end that is held or that lies over a dip. The isotope ratio is from the harmonic partition functions of the modes above. An error of 0.1 eV is a factor of 18 at 125 °C, and of 6 at 400 °C.", "forward at 125 °C": {"log10_per_second": {"HSE06": -7.6, "HISS": -9.9, "r²SCAN": -5.7, "r²SCAN+rVV10": -5.6, "RPBE": -4.6}, "spread_in_decades": 5.3, "rate_over_that_with_D_for_every_moving_H": 2.8}, "forward at 400 °C": {"log10_per_second": {"HSE06": 1.0, "HISS": -0.3, "r²SCAN": 2.1, "r²SCAN+rVV10": 2.2, "RPBE": 2.8}, "spread_in_decades": 3.1, "rate_over_that_with_D_for_every_moving_H": 2.3}, "reverse at 125 °C": {"log10_per_second": {"HSE06": -6.7, "HISS": -9.9, "r²SCAN": -5.6, "r²SCAN+rVV10": -5.3, "RPBE": -2.9}, "spread_in_decades": 7.0, "rate_over_that_with_D_for_every_moving_H": 3.0}, "reverse at 400 °C": {"log10_per_second": {"HSE06": 1.5, "HISS": -0.3, "r²SCAN": 2.2, "r²SCAN+rVV10": 2.4, "RPBE": 3.8}, "spread_in_decades": 4.1, "rate_over_that_with_D_for_every_moving_H": 2.0}}, "electrons_in_HSE06": {"gap of Si₀.₇₅Ge₀.₂₅, eV": 0.91, "start": {"iao_charges": {"H209": 0.02, "H210": 0.0, "Si89": 0.47, "Si104": 1.02}}, "top": {"iao_charges": {"H209": -0.02, "H210": -0.25, "Si89": 0.62, "Si104": 1.06}}, "end": {"iao_charges": {"H209": -0.16, "H210": -0.16, "Si89": 0.68, "Si104": 1.13}}}, "ends_in_HSE06": {"start": [{"atom": "H209", "bonds_angstrom": {"H210": 0.756}}, {"atom": "H210", "bonds_angstrom": {"H209": 0.756}}, {"atom": "Si89", "bonds_angstrom": {"O107": 1.637, "Si83": 2.326, "Si86": 2.332, "Si104": 2.354}, "bond_angles_degrees": [101.4, 104.0, 106.7, 111.7, 112.1, 119.9]}, {"atom": "Si104", "bonds_angstrom": {"O144": 1.648, "O196": 1.649, "Si96": 2.324, "Si89": 2.354}, "bond_angles_degrees": [103.7, 106.3, 108.0, 108.1, 109.5, 120.9]}], "end": [{"atom": "H209", "bonds_angstrom": {"Si89": 1.495}}, {"atom": "H210", "bonds_angstrom": {"Si104": 1.466}}, {"atom": "Si89", "bonds_angstrom": {"H209": 1.495, "O107": 1.617, "Si86": 2.269, "Si83": 2.282}, "bond_angles_degrees": [93.8, 103.9, 106.2, 110.4, 116.2, 126.3]}, {"atom": "Si104", "bonds_angstrom": {"H210": 1.466, "O144": 1.649, "O196": 1.65, "Si96": 2.321}, "bond_angles_degrees": [98.3, 106.5, 107.7, 111.7, 112.2, 120.0]}]}, "near_atoms_in_HSE06_angstrom": {"start": {"H210": [0.28, -0.33, -0.39], "H209": [0.81, 0.2, -0.32], "Si104": [-1.07, 1.53, 0.41], "O196": [-0.51, 0.76, 1.75], "Si96": [-2.22, -0.01, -0.89], "O190": [1.51, -1.03, 1.76], "Si131": [0.15, -0.54, 2.49], "Si88": [-0.86, -1.45, -2.22], "Si99": [2.22, -1.66, 0.44], "Si89": [0.41, 2.55, -1.11], "Ge91": [0.62, -2.83, -0.9], "O191": [-0.89, -1.79, 2.52], "Si83": [1.85, 1.23, -2.38], "Si92": [3.23, -0.07, -1.0], "O144": [-2.12, 2.69, 0.95], "Si75": [0.46, -0.12, -3.67], "Ge103": [-3.54, -1.04, 0.82], "O107": [1.46, 3.55, -0.37], "H106": [3.44, 2.31, 1.09], "O197": [0.72, 3.92, 2.1], "Si87": [-3.6, 1.3, -2.27], "Si86": [-0.87, 3.96, -2.45], "Si97": [1.21, 4.68, 0.76], "Si101": [-3.18, 3.83, 0.45], "Si78": [-2.25, 2.6, -3.7], "Si74": [3.28, 2.69, -3.57], "Si73": [0.56, 5.38, -3.66]}, "top, those over 0.1 Å from the start": {"H210": [0.0, 0.0, 0.0], "H209": [0.38, 1.32, -0.19], "Si104": [-1.05, 1.29, 0.5], "O196": [-0.66, 0.78, 2.03], "Si89": [0.44, 2.6, -1.27], "O144": [-1.95, 2.67, 0.88], "Si101": [-3.08, 3.78, 0.46]}, "end, those over 0.1 Å from the start": {"H210": [0.31, 1.64, 0.67], "H209": [-0.72, 1.8, -1.21], "Si104": [-1.12, 1.33, 0.8], "O196": [-1.04, 0.43, 2.19], "Si96": [-2.17, -0.01, -0.78], "O190": [1.3, -0.94, 1.69], "Si131": [0.01, -0.72, 2.66], "Si88": [-0.8, -1.37, -2.18], "Si99": [2.13, -1.6, 0.45], "Si89": [0.43, 2.69, -1.55], "O191": [-0.86, -2.1, 2.67], "Si83": [1.95, 1.27, -2.49], "O107": [1.18, 3.4, -0.31], "H106": [3.53, 2.33, 1.14], "Si87": [-3.51, 1.32, -2.23], "Si86": [-0.86, 4.19, -2.66], "Si97": [1.12, 4.62, 0.74], "Si74": [3.37, 2.74, -3.63], "Si73": [0.62, 5.55, -3.79]}}, "run_times": ["r²SCAN relaxation in our DFT code (208 atoms): 37 s on 16 vCPUs (AMD EPYC).", "r²SCAN single point with a search for lower states in our DFT code, 4 runs (208 to 210 atoms): 74 to 139 s each on 16 vCPUs (AMD EPYC, Intel Xeon).", "sketches of the reaction's routes from a model of springs: 3 s on 2 vCPUs (AMD EPYC).", "searches for saddles and their ends with a learned potential, and not DFT (210 atoms): 132 s on one shared H100.", "r²SCAN single point in our DFT code, 4 runs (210 atoms): 22 to 38 s each on 16 vCPUs (AMD EPYC, Intel Xeon).", "r²SCAN relaxation of a reaction's end in our DFT code, 8 runs (210 atoms): 89 to 139 s each on 16 vCPUs (AMD EPYC, Intel Xeon).", "r²SCAN elastic band in our DFT code (210 atoms): 583 s on 16 vCPUs (AMD EPYC).", "HSE06 relaxation in our DFT code (208 atoms): 221 s on 16 vCPUs (AMD EPYC).", "HSE06 single point with a search for lower states in our DFT code (208 atoms): 34 s on one H100.", "HSE06 relaxation of a reaction's end in our DFT code, 2 runs (210 atoms): 12 to 15 s each on one H200.", "HSE06 elastic band in our DFT code (210 atoms): 108 s on one H200.", "HSE06 single point with a search for lower states in our DFT code, 3 runs (210 atoms): 27 to 29 s each on one H200.", "HISS single point with a search for lower states in our DFT code, 4 runs (208 to 210 atoms): 42 to 66 s each on one H200.", "RPBE single point with a search for lower states in our DFT code, 4 runs (208 to 210 atoms): 49 to 76 s each on 16 vCPUs (AMD EPYC).", "r²SCAN+rVV10 single point with a search for lower states in our DFT code, 4 runs (208 to 210 atoms): 75 to 133 s each on 16 vCPUs (AMD EPYC, Intel Xeon).", "r²SCAN displacements of hydrogen in our DFT code, 3 runs (210 atoms): 209 to 617 s each on 16 vCPUs (AMD EPYC, Intel Xeon)."]}